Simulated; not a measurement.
{"formula": "Ba2Sb3", "space_group": "Immm", "property": "relaxed structure and formation energy", "method": {"name": "r²SCAN+rVV10", "program": "dft"}, "notes": ["A learned potential took the relaxation's first steps, and DFT finished it. No distortion of lower symmetry was looked for, except any that an order of spins or orbitals brings, so the crystal may be unstable against one.", "The values with spin–orbit coupling rest on a further run, with no atom moved. All the others leave it out.", "The hull is built from a list of measured and predicted phases of these elements, in the same method. Most of those were relaxed by a learned potential and then loosely by DFT, which in a few left the potential's cell as it was.", "The states at the Fermi level are averaged over about 0.1 eV.", "A label such as Sb1 counts that element's sites, in the structure's order.", "The formation energy is relative to bcc Ba and rhombohedral Sb."], "structure": {"cell": {"a": 4.636, "b": 7.645, "c": 10.079}, "sites": [["Ba", "4i", 0, 0, 0.275], ["Sb", "2b", 0, 0.5, 0.5], ["Sb", "4g", 0, 0.297, 0]], "relaxed_in": "r²SCAN+rVV10", "before_relaxation": {"source": "a calculated one from the Alexandria database", "space_group": "Immm", "cell": {"a": 4.661, "b": 7.753, "c": 10.183}, "sites": [["Ba", "4i", 0, 0, 0.2748], ["Sb", "2b", 0, 0.5, 0.5], ["Sb", "4g", 0, 0.2958, 0]]}}, "values": {"formation_energy_eV_per_atom": -1.018, "energy_above_hull_meV_per_atom": 39, "cohesive_energy_eV_per_atom": 3.59, "band_gap_eV": 0.0, "states_at_fermi_level_per_eV_per_atom": 0.41, "unenhanced_sommerfeld_coefficient_mJ_per_K2_per_mol_of_atoms": 0.97, "density_g_per_cm3": 5.95, "volume_Å3_per_atom": 35.72, "magnetic_order": "none", "formation_energy_with_spin_orbit_eV_per_atom": -1.021, "band_gap_with_spin_orbit_eV": 0.0, "states_at_fermi_level_with_spin_orbit_per_eV_per_atom": 0.42, "dimensions_of_bonding": 3, "is_polar": false, "nearest_neighbours_Å": {"Sb–Sb": 3.1, "Ba–Sb": 3.58}, "neighbours": {"Ba": "8 Sb (2 at 3.58, 4 at 3.60 and 2 at 3.61 Å)", "Sb1": "4 Sb at 3.24 Å and 4 Ba at 3.61 Å", "Sb2": "3 Sb (1 at 3.10 and 2 at 3.24 Å) and 6 Ba (2 at 3.58 and 4 at 3.60 Å)"}, "lowest_mixture_of_other_formulas": [{"formula": "Ba3Sb4", "space_group": "Fdd2", "share_of_atoms": 0.7, "formation_energy_eV_per_atom": -1.104, "structure_is_by_analogy": true}, {"formula": "BaSb2", "space_group": "P2_1/m", "share_of_atoms": 0.3, "formation_energy_eV_per_atom": -0.903, "structure_is_from": "the Materials Project"}], "energy_above_that_mixture_meV_per_atom": 26}, "notes_on_the_results": {"notes": ["The crystal lies 39 meV per atom above another structure of this formula, one from the Materials Project in space group P2_1/c. That structure has a formation energy of −1.057 eV per atom and 37.4 Å³ per atom, and is listed with 40 atoms in its primitive cell. On its own mesh of k-points, that structure's gap is 0.6 eV in r²SCAN+rVV10 (a full calculation, which looks between those k-points, may find it up to 1 eV narrower, or closed). The Materials Project or the COD lists a sample in that space group.", "The relaxed crystal is itself among the listed phases, one built by analogy with a form of Ba₂Bi₃.", "No moments survive from a start with parallel spins."], "on_the_method": {"known_error": "On compounds with a large volume per atom in our tests, it missed measured formation enthalpies by 0.06 eV per atom and volumes by 1.7% on average. Its competing phases and elements may have used any of our builds. Put on one zero, their energies agreed within 0.13 meV per atom in nine of ten, but about one magnetic run in fifty ended in another state."}}, "run_times": {"relaxation_and_ground_state": ["The learned potential PET-MAD, first guess at the structure, which DFT may not use (5 atoms): 16 s on 4 vCPUs (Intel Xeon).", "r²SCAN+rVV10 single point, 3 runs (5 atoms): from 7 s (45 k-points, spin-polarised) to 12 s (192 k-points, spin-polarised, light settings) on 4 vCPUs (Intel Xeon), summing to 26 s.", "r²SCAN+rVV10 relaxation, 2 runs (5 atoms, 6 steps): 7 s (256 k-points) and 15 s (540 k-points) on 16 vCPUs.", "r²SCAN+rVV10 single point with band energies (5 atoms, 288 k-points, bands at 228 k-points): 9 s on 16 vCPUs (Intel Xeon).", "r²SCAN+rVV10 single point with density of states (5 atoms, 135 k-points, 1,080-point k-mesh for the density of states): 7 s on 16 vCPUs (AMD EPYC).", "r²SCAN+rVV10+SOC single point with density of states (5 atoms, 135 k-points, 1,080-point k-mesh for the density of states): 33 s on 16 vCPUs (Intel Xeon).", "Together these used 22 vCPU-minutes."]}}